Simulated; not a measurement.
{"formula": "CePuMg2Hg4", "space_group": "R-3m", "property": "magnetic ground state among collinear orders", "method": {"name": "r²SCAN", "program": "dft", "known_error": "On compounds of Ce, Yb and the actinides in our tests, it told rightly whether a magnet has a net moment or is an antiferromagnet in 29 of 41, and gave moments to 30 of 43 that have no magnetic order."}, "notes": ["The moments are spins alone, and a site's is that within a sphere whose radius is about 0.4 of its atom's shortest bond.", "The values with spin–orbit coupling rest on a further run, with no atom moved and the spins started along c. All the others leave it out. A small change in Ce's spin doesn't show that the coupling matters little.", "r²SCAN leaves the 4f electron of trivalent Ce at the Fermi level, which can make an insulator a metal. A partly filled 4f shell has several states in r²SCAN, and a calculation can end in one that is up to 0.1 eV per atom above the lowest.", "A partly filled 5f shell has several states in r²SCAN, and a calculation can end in one that is up to 0.1 eV per atom above the lowest, with another gap and another ranking of the magnetic orders. In our tests, r²SCAN's volumes for metals with moments on plutonium ran from 6% too small to 10% too large.", "The moments on plutonium are the spins alone, without the orbital moment, which opposes the spin and is usually as large or larger. The real moments on plutonium, and their order, may be quite different, and in many such metals they vanish. With five 5f electrons plutonium's real moment is about 1 μB at most, and with six it is zero, so a larger spin here doesn't mean a larger real moment.", "DFT can miss strong correlation in the 5f bands of plutonium, so the real states at the Fermi level may be quite different.", "r²SCAN can give a metal moments that are too large, or that the real one lacks, and can choose the wrong order.", "The moment on Ce is the spin alone, without the orbital moment, which opposes the spin and is usually larger."], "caution": "Some of these results are doubtful; see the notes after them.", "structure": {"cell": {"a": 5.147, "c": 25.285}, "sites": [["Ce", "3a", 0, 0, 0], ["Pu", "3b", 0, 0, 0.5], ["Mg", "6c", 0, 0, 0.2487], ["Hg", "6c", 0, 0, 0.126], ["Hg", "6c", 0, 0, 0.3769]], "relaxed_in": "r²SCAN", "starting_structure": "a calculated one from the Alexandria database"}, "values": {"magnetic_order": "antiferromagnetic", "kind_of_order_is_decided_in_this_method": true, "net_moment_μB_per_formula_unit": 0.0, "site_moments_μB": {"Ce": [1.02, -1.02], "Pu": [5.19, -5.19]}, "with_spin_orbit": {"sizes_of_spin_moments_μB": {"Ce": 1.0, "Pu": 4.94}}, "without_it_on_the_same_k_points": {"sizes_of_spin_moments_μB": {"Ce": 1.02, "Pu": 5.17}}, "list_of_orders": [{"order": "the ground state's order (spins opposed in 2/3 of the Pu–Pu pairs at 5.15 Å and 2/3 of the Ce–Pu pairs at 5.16 Å)", "energy_meV_per_magnetic_atom": -28}, {"order": "spins opposed in 2/3 of the Pu–Pu pairs at 5.15 Å and 1/3 of the Ce–Pu pairs at 5.16 Å", "energy_meV_per_magnetic_atom": -27}, {"order": "spins opposed in 2/3 of the Pu–Pu pairs at 5.15 Å and half of the Ce–Pu pairs at 5.16 Å", "energy_meV_per_magnetic_atom": -26}, {"order": "Ce opposed to Pu (spins opposed in none of the Pu–Pu pairs at 5.15 Å and all of the Ce–Pu pairs at 5.16 Å)", "energy_meV_per_magnetic_atom": 0}]}, "ground_state": {"method": "r²SCAN", "program": "dft", "energy_above_hull_meV_per_atom": 0}, "notes_on_the_results": {"notes": ["By their coarse meshes of k-points, the list's energies can be several meV off.", "Pu spins are opposed in 2/3 of the Pu–Pu pairs at 5.15 Å. Ce spins are opposed in 2/3 of the Ce–Ce pairs at 5.15 Å. The spins form alternating (110) layers, 2.6 Å apart.", "This is the lowest state found from six collinear starts. The list's distances and energies, per Ce or Pu atom, are from rougher runs with fewer k-points, on the structure relaxed from parallel spins. With the full k-points, and relaxed only where that promised a gain, this state lies 27 meV per Ce or Pu atom below the state that parallel spins led to. Relaxing this order promised next to no gain, so its structure is the one to which the parallel start relaxed. Some spins of a parallel start turned over by themselves, so there is no relaxed parallel state to compare with. The list leaves out further states, from +4.3 up."]}}